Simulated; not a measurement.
{"formula": "C16H28CoN10O10", "space_group": "P-1", "property": "electric field gradients and quadrupole couplings", "method": {"name": "r²SCAN+rVV10", "program": "dft", "known_error": "In our tests on 74 crystals, none a known magnet or with a U, 83 quadrupole couplings lay typically 10% from the measured ones, but small ones can be far off, and in four salts with nearly degenerate d orbitals Fe's Mössbauer splittings were mostly 1.6 to 3 times too large."}, "notes": ["The gradients are for atoms at rest. Vzz is the tensor's principal value of largest size. A coupling is the size of eQVzz/h, for the isotope's tabulated quadrupole moment Q (Stone, IAEA, INDC(NDS)-0833, 2021). A site's number counts its element's sites in the structure's order.", "The gradients are those of the magnetic state, whose order, uneven filling of the orbitals or slight distortion can give a site a gradient or an asymmetry that the structure's symmetry forbids. Where it makes a site's atoms differ, the largest is given. An NQR line leaves out the hyperfine field of that order, which would split it.", "Our tests had no ²H, and no ¹⁴N in a molecule. Where water or a CH₃, NH₃ or NH₄ group turns, a measured coupling is an average, and can be far smaller.", "The remaining notes are on the crystal's structure and ground state.", "Without a U, the gap in r²SCAN+rVV10 of a compound with moments on an open d shell can be several times too narrow.", "r²SCAN+rVV10 can choose the wrong magnetic order, or give one to a crystal that really has none."], "caution": "Some of these results are doubtful; see the notes after them.", "structure": {"cell": {"a": 7.48, "b": 8.971, "c": 9.062, "alpha": 95.72, "beta": 107.04, "gamma": 95.85}, "sites": [["Co", "1a", 0, 0, 0], ["C", "2i", 0.0702, 0.8582, 0.3107], ["C", "2i", 0.1411, 0.7916, 0.5823], ["C", "2i", 0.246, 0.0735, 0.3506], ["C", "2i", 0.2566, 0.6649, 0.5982], ["C", "2i", 0.2755, 0.0234, 0.4924], ["C", "2i", 0.4016, 0.6377, 0.7224], ["C", "2i", 0.435, 0.3138, 0.8609], ["C", "2i", 0.4512, 0.6012, 0.228], ["O", "2i", 0.0098, 0.5441, 0.8179], ["O", "2i", 0.1108, 0.2268, 0.057], ["O", "2i", 0.247, 0.9578, 0.9468], ["O", "2i", 0.3083, 0.3762, 0.8972], ["O", "2i", 0.4776, 0.1861, 0.892], ["N", "2i", 0.1173, 0.9696, 0.2377], ["N", "2i", 0.1629, 0.8866, 0.465], ["N", "2i", 0.2128, 0.5412, 0.4886], ["N", "2i", 0.3209, 0.4396, 0.5381], ["N", "2i", 0.4365, 0.498, 0.6796], ["H", "2i", 0.0294, 0.2421, 0.7421], ["H", "2i", -0.0078, 0.7447, 0.55], ["H", "2i", 0.0497, 0.3052, 0.1015], ["H", "2i", 0.0577, 0.4894, 0.2933], ["H", "2i", 0.1291, 0.5038, 0.8415], ["H", "2i", 0.1804, 0.2776, 0.9951], ["H", "2i", 0.1755, 0.8633, 0.6939], ["H", "2i", 0.3042, 0.1781, 0.3232], ["H", "2i", 0.3313, 0.9016, 0.0178], ["H", "2i", 0.3264, 0.0468, 0.9333], ["H", "2i", 0.364, 0.0701, 0.6081], ["H", "2i", 0.3242, 0.5355, 0.1455], ["H", "2i", 0.4088, 0.6806, 0.306], ["H", "2i", 0.4765, 0.703, 0.834]], "relaxed_in": "r²SCAN+rVV10", "starting_structure": "a measured one from the Crystallography Open Database"}, "values": {"sites": {"Co": {"Vzz_1e21_V_per_m2": 11.4, "asymmetry": 0.61, "Vzz_axis": "at 46° to its shortest bond (to O)", "isotope": "59Co", "quadrupole_coupling_size_MHz": 116, "highest_NQR_line_MHz": 23.9}, "C1": {"Vzz_1e21_V_per_m2": -1.88, "asymmetry": 0.34}, "C2": {"Vzz_1e21_V_per_m2": 3.56, "asymmetry": 0.56}, "C3": {"Vzz_1e21_V_per_m2": -2.09, "asymmetry": 0.08}, "C4": {"Vzz_1e21_V_per_m2": -1.45, "asymmetry": 0.35}, "C5": {"Vzz_1e21_V_per_m2": -2.36, "asymmetry": 0.61}, "C6": {"Vzz_1e21_V_per_m2": -2.46, "asymmetry": 0.12}, "C7": {"Vzz_1e21_V_per_m2": 3.81, "asymmetry": 0.22}, "C8": {"Vzz_1e21_V_per_m2": 3.58, "asymmetry": 0.3}, "O1": {"Vzz_1e21_V_per_m2": -13.8, "asymmetry": 0.78, "isotope": "17O", "quadrupole_coupling_size_MHz": 8.56, "highest_NQR_line_MHz": 2.35}, "O2": {"Vzz_1e21_V_per_m2": -12.8, "asymmetry": 0.67, "isotope": "17O", "quadrupole_coupling_size_MHz": 7.95, "highest_NQR_line_MHz": 2.22}, "O3": {"Vzz_1e21_V_per_m2": -12.9, "asymmetry": 0.76, "isotope": "17O", "quadrupole_coupling_size_MHz": 7.98, "highest_NQR_line_MHz": 2.2}, "O4": {"Vzz_1e21_V_per_m2": -12.3, "asymmetry": 0.57, "isotope": "17O", "quadrupole_coupling_size_MHz": 7.63, "highest_NQR_line_MHz": 2.17}, "O5": {"Vzz_1e21_V_per_m2": -12.7, "asymmetry": 0.59, "isotope": "17O", "quadrupole_coupling_size_MHz": 7.87, "highest_NQR_line_MHz": 2.23}, "N1": {"Vzz_1e21_V_per_m2": -5.83, "asymmetry": 0.27, "isotope": "14N", "quadrupole_coupling_size_MHz": 2.88, "highest_NQR_line_MHz": 2.35}, "N2": {"Vzz_1e21_V_per_m2": -4.92, "asymmetry": 0.22, "isotope": "14N", "quadrupole_coupling_size_MHz": 2.43, "highest_NQR_line_MHz": 1.96}, "N3": {"Vzz_1e21_V_per_m2": -8.44, "asymmetry": 0.31, "isotope": "14N", "quadrupole_coupling_size_MHz": 4.17, "highest_NQR_line_MHz": 3.45}, "N4": {"Vzz_1e21_V_per_m2": -8.13, "asymmetry": 0.92, "isotope": "14N", "quadrupole_coupling_size_MHz": 4.02, "highest_NQR_line_MHz": 3.94}, "N5": {"Vzz_1e21_V_per_m2": -5.29, "asymmetry": 0.53, "isotope": "14N", "quadrupole_coupling_size_MHz": 2.61, "highest_NQR_line_MHz": 2.31}, "H1": {"Vzz_1e21_V_per_m2": 2.86, "asymmetry": 0.12, "isotope": "2H", "quadrupole_coupling_size_MHz": 0.197, "highest_NQR_line_MHz": 0.154}, "H2": {"Vzz_1e21_V_per_m2": 2.62, "asymmetry": 0.07, "isotope": "2H", "quadrupole_coupling_size_MHz": 0.181, "highest_NQR_line_MHz": 0.139}, "H3": {"Vzz_1e21_V_per_m2": 2.94, "asymmetry": 0.12, "isotope": "2H", "quadrupole_coupling_size_MHz": 0.203, "highest_NQR_line_MHz": 0.159}, "H4": {"Vzz_1e21_V_per_m2": 3.16, "asymmetry": 0.15, "isotope": "2H", "quadrupole_coupling_size_MHz": 0.219, "highest_NQR_line_MHz": 0.172}, "H5": {"Vzz_1e21_V_per_m2": 3.83, "asymmetry": 0.12, "isotope": "2H", "quadrupole_coupling_size_MHz": 0.265, "highest_NQR_line_MHz": 0.207}, "H6": {"Vzz_1e21_V_per_m2": 3.22, "asymmetry": 0.13, "isotope": "2H", "quadrupole_coupling_size_MHz": 0.222, "highest_NQR_line_MHz": 0.174}, "H7": {"Vzz_1e21_V_per_m2": 2.56, "asymmetry": 0.07, "isotope": "2H", "quadrupole_coupling_size_MHz": 0.177, "highest_NQR_line_MHz": 0.136}, "H8": {"Vzz_1e21_V_per_m2": 2.98, "asymmetry": 0.07, "isotope": "2H", "quadrupole_coupling_size_MHz": 0.206, "highest_NQR_line_MHz": 0.158}, "H9": {"Vzz_1e21_V_per_m2": 3.48, "asymmetry": 0.13, "isotope": "2H", "quadrupole_coupling_size_MHz": 0.24, "highest_NQR_line_MHz": 0.188}, "H10": {"Vzz_1e21_V_per_m2": 3.22, "asymmetry": 0.14, "isotope": "2H", "quadrupole_coupling_size_MHz": 0.223, "highest_NQR_line_MHz": 0.175}, "H11": {"Vzz_1e21_V_per_m2": 2.91, "asymmetry": 0.11, "isotope": "2H", "quadrupole_coupling_size_MHz": 0.201, "highest_NQR_line_MHz": 0.156}, "H12": {"Vzz_1e21_V_per_m2": 2.68, "asymmetry": 0.09, "isotope": "2H", "quadrupole_coupling_size_MHz": 0.185, "highest_NQR_line_MHz": 0.143}, "H13": {"Vzz_1e21_V_per_m2": 2.74, "asymmetry": 0.07, "isotope": "2H", "quadrupole_coupling_size_MHz": 0.189, "highest_NQR_line_MHz": 0.145}, "H14": {"Vzz_1e21_V_per_m2": 2.88, "asymmetry": 0.08, "isotope": "2H", "quadrupole_coupling_size_MHz": 0.199, "highest_NQR_line_MHz": 0.153}}}, "ground_state": {"method": "r²SCAN+rVV10", "program": "dft", "energy_above_hull_meV_per_atom": 192, "magnetic_order": "ferromagnetic", "kind_of_order_is_decided_in_this_method": false}, "notes_on_the_results": {"notes": ["By Löwdin's projections, Co's d orbitals hold 7.25 electrons, and dxy + dx²−y² − (dxz + dyz)/2 − dz² is +0.44, with z along the axis of Vzz. These counts move charge from anions to cations, so they compare only between sites with like neighbours, and to about 0.03 electron. A positive imbalance makes Vzz more positive, but uneven p orbitals, which aren't counted, often outweigh it.", "Where the asymmetry is near 1, Vzz's sign and axis say little.", "The remaining notes are on the crystal's structure and ground state.", "Its volume ends 7% smaller than in the measured structure from which it began. The calculation leaves out thermal and zero-point expansion.", "The magnetic order is undecided, since the lowest states are too close to rank with confidence. The spins lie 7.5 Å or more apart and hardly couple, so they would be paramagnetic at all but the lowest temperatures."]}, "run_times": {"this_property": ["r²SCAN+rVV10 single point with electric field gradients (65 atoms, 72 k-points, spin-polarised): 2.5 min on 16 vCPUs (Intel Xeon).", "r²SCAN+rVV10 single point (65 atoms, 72 k-points, spin-polarised): 2.4 min on 16 vCPUs (AMD EPYC).", "Together these used 79 vCPU-minutes."]}}